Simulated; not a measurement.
{"formula": "Sc3CSb", "space_group": "Pm-3m", "property": "optical response and colour of a metal", "method": {"name": "r²SCAN", "program": "dft", "known_error": "In our tests on 21 metals, its reflectance near 633 nm missed the measured one by 4 percentage points in the median, but by 19 to 28 in copper, TiN and AuAl₂, and in an earlier test by 38 in VN."}, "notes": ["The spectrum is that of independent particles, without local fields or spin–orbit coupling. The free electrons' damping isn't calculated, but taken as 0.1 eV. The transitions between bands are smeared by 0.1 eV, and their lifetimes, which would smooth peaks and dips, are left out.", "A reflectance is a flat surface's at normal incidence, and the colour is that of its mirror reflection in daylight. They and ε are means over polarisations. The film is free-standing and has that mean ε, and the sunlight is AM1.5G. The sphere is far smaller than the wavelength, and a value for a range is a mean over photon energy. The dip is the lowest clear local minimum from 390 to 750 nm, and its place is only rough.", "The lowest plasmon is taken as the first energy at which ε₁ rises through zero with an ε₂ under 2, or under 5 if that zero is sharp. The strongest peak of energy loss can lie far higher. Over 8 eV ε₁ often grazes zero, so the plasmon can be many eV wide, and another zero could have counted. Its energy hasn't been tested against measurement."], "values": {"unscreened_plasma_energy_of_free_electrons_eV": 4.1, "lowest_plasmon_eV": 15.64, "interband_onset_eV": null, "reflectance_percent": {"450 nm": 30, "550 nm": 35, "633 nm": 36, "650 nm": 38}, "permittivity_at_633_nm": {"ε1": 1.8, "ε2": 8.7}, "dip_in_reflectance": {"wavelength_nm": 480, "reflectance_percent": 30}, "interband_ε2": {"0.5 eV": 6.9, "0.75 eV": 12, "1 eV": 26, "1.25 eV": 20, "1.5 eV": 15, "2 eV": 8.4, "3 eV": 7.8, "5 eV": 8.3}, "colour_CIELAB": {"L*": 65, "a*": 1, "b*": 5, "C*": 5}, "sunlight_absorbed_by_an_opaque_piece_percent": 54, "daylight_through_a_10_nm_film_percent": 45, "absorption_of_a_small_sphere_in_water_um2_per_um3": {"400 to 700 nm": 16, "700 to 1350 nm": 8.7}, "mean_interband_ε2_from_800_to_2500_nm": 18}, "structure": {"cell": {"a": 4.513}, "sites": [["Sc", "3c", 0, 0.5, 0.5], ["C", "1b", 0.5, 0.5, 0.5], ["Sb", "1a", 0, 0, 0]], "relaxed_in": "r²SCAN", "starting_structure": "a calculated one, made by putting other elements into a structure from the Materials Project or the Crystallography Open Database and relaxing it with the learned potential PET-OMat"}, "ground_state": {"method": "r²SCAN", "program": "dft", "energy_above_hull_meV_per_atom": 0, "magnetic_order": "none"}, "notes_on_the_results": {"notes": ["The mean ε₁ first rises through zero at 0.74 eV, but with an ε₂ of 16 that is too damped to count as a plasmon. The lowest zero that is sharp, or has little loss, is the plasmon at 15.64 eV.", "Up to 8 eV, the mean ε₂ of the transitions between bands has local peaks of 28 at 1.1 eV, 20 at 3.9 eV and 5.4 at 7.2 eV. It is already over 1 at 0.3 eV, the lowest energy that is looked at, so no onset is given. A clear window, in which it stays under 1 just above the plasmon, is looked for only where the plasmon lies under 5 eV.", "Between 0.5 and 5 eV, a small sphere of it in water absorbs with its most prominent peak at 2.40 eV, where its cross-section for each volume is 19 μm² per μm³ and ε is 3.3 + 7.9i. By 5 eV that cross-section has risen further, to 61. The sphere's plasmon needs ε₁ near −3.5 and a small ε₂."]}, "run_times": {"this_property": ["r²SCAN single point with independent-particle optics (5 atoms, 686 k-points, 43 empty bands, k·p interpolation between the k-points): 77 s on 4 vCPUs (AMD EPYC)."]}}